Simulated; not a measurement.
{"formula": "SrLaAsTe", "space_group": "R3m", "property": "electronic permittivity and Born charges", "method": {"name": "HSE06 perturbation theory, with the ions held, on the structure from r²SCAN+rVV10", "program": "dft", "known_error": "In our tests of HSE06 on 19 crystals without moments, the electronic permittivity was typically 2% from the measured one, and at worst 35% too low."}, "notes": ["The indices and the reflectance, at normal incidence, hold well below the gap and above the vibrations, and the polarisability is by Clausius and Mossotti's relation. A single permittivity is a mean over directions, and the single index and the reflectance follow from the mean electronic permittivity. The principal indices are listed lowest first, and the birefringence is their spread.", "Tensors have x along a and y in the plane of a and b, and a Born tensor is that of the atom at its site's listed position, with a row for each direction of the field.", "The structure's stability wasn't tested in HSE06.", "The values leave out spin–orbit coupling.", "The remaining notes are on the crystal's structure and ground state.", "Without spin–orbit coupling, a narrow gap in r²SCAN+rVV10 of a compound of Sb, Te, Hg or Tl can be too wide as well as too narrow.", "With spin–orbit coupling a gap in r²SCAN+rVV10 is usually too narrow, so it needn't be nearer the real one than the gap without."], "caution": "Some of these results are doubtful; see the notes after them.", "structure": {"cell": {"a": 4.511, "c": 22.513}, "sites": [["Sr", "3a", 0, 0, 0], ["La", "3a", 0, 0, 0.4833], ["As", "3a", 0, 0, 0.7485], ["Te", "3a", 0, 0, 0.241]], "relaxed_in": "r²SCAN+rVV10", "starting_structure": "a calculated one from the Alexandria database"}, "values": {"electronic_permittivity": 7.9, "refractive_index": 2.81, "principal_refractive_indices": [2.707, 2.86, 2.86], "birefringence": 0.153, "reflectance_below_the_gap": 0.226, "electronic_polarisability_Å3_per_formula_unit": 22.0, "electronic_permittivity_tensor": [[8.18, 0, 0], [0, 8.18, 0], [0, 0, 7.33]], "born_charges_e": [{"site": "Sr", "mean": 2.5, "tensor": [[2.24, 0, 0], [0, 2.24, 0], [0, 0, 3.01]]}, {"site": "La", "mean": 3.77, "tensor": [[4.3, 0, 0], [0, 4.3, 0], [0, 0, 2.69]]}, {"site": "As", "mean": -3.57, "tensor": [[-3.89, 0, 0], [0, -3.89, 0], [0, 0, -2.95]]}, {"site": "Te", "mean": -2.69, "tensor": [[-2.66, 0, 0], [0, -2.66, 0], [0, 0, -2.76]]}]}, "ground_state": {"method": "r²SCAN+rVV10", "program": "dft", "energy_above_hull_meV_per_atom": 73, "magnetic_order": "none"}, "notes_on_the_results": {"notes": ["Those differ slightly, which adds to the error of any difference between the runs, and can by itself fail a check.", "The field's k-mesh was a little too coarse. So HSE06's response is corrected by two thirds of the change that r²SCAN shows from that mesh to a converged one, since HSE06's electronic permittivity changed by about that share in our tests. Uncorrected, the mean electronic permittivity is 7.66.", "Where the gap without exact exchange is narrow or closed, as it is here, HSE06's electronic permittivity can be far off."]}, "run_times": {"this_property": ["HSE06 single point (4 atoms, 64 k-points): 14 s on 16 vCPUs (Intel Xeon).", "HSE06 DFPT permittivity and Born charges with their ground state (4 atoms, 64 k-points): 4.2 min on 16 vCPUs (Intel Xeon).", "r²SCAN DFPT permittivity and Born charges with their ground state (4 atoms, 64 k-points): 59 s on 4 vCPUs (Intel Xeon).", "r²SCAN DFPT permittivity and Born charges with their ground state (4 atoms, 196 k-points, further k-points of its own for the field's response): 63 s on 4 vCPUs (AMD EPYC).", "Together these used 79 vCPU-minutes."]}}